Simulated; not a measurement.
{"formula": "Zr6FeP2", "space_group": "P-62m", "property": "plasma frequency and Fermi velocity", "method": {"name": "r²SCAN", "program": "The DFT code and BoltzTraP2 26.3.1", "known_error": "In our tests on 28 metals, its plasma frequencies missed the measured ones by 13% in the median and were mostly too high, most of all in the magnets Fe and FeSn, at 1.7 and 2.6 times the measured."}, "notes": ["BoltzTraP2 interpolated the bands from 756 irreducible k-points. The sums over the Fermi surface are at 300 K, without spin–orbit coupling, averaged over magnetic domains. The plasma frequency is Drude's, unscreened. All electrons are taken to have one mean free path λ, which isn't calculated. Correlations that make electrons heavier are left out.", "These are the figures of the magnetic order that is given, and can change much with that order.", "The remaining notes are on the crystal's structure and ground state.", "r²SCAN puts the magnetic metals Cr, Fe and Co too low in energy beside many of their compounds, so one that has been made can seem unstable, most of all where that element is among its competing phases.", "r²SCAN can give a metal moments that are too large, or that the real one lacks, and can choose the wrong order."], "values": {"plasma_frequency_eV": 2.19, "rms_fermi_velocity_1e5_m_per_s": 2.31, "resistivity_times_mean_free_path_1e-16_ohm_m2": 25.2, "lowest_plasma_frequency_eV": 1.67, "highest_plasma_frequency_eV": 2.97, "resistivity_times_mean_free_path_along_best_axis_1e-16_ohm_m2": 14.9, "resistivity_times_mean_free_path_along_worst_axis_1e-16_ohm_m2": 38.8}, "structure": {"cell": {"a": 7.329, "c": 3.626}, "sites": [["Zr", "3f", 0.4191, 0, 0], ["Zr", "3g", 0.7501, 0, 0.5], ["Fe", "1a", 0, 0, 0], ["P", "2d", "1/3", "2/3", 0.5]], "relaxed_in": "r²SCAN", "starting_structure": "a calculated one from the Alexandria database"}, "ground_state": {"method": "r²SCAN", "program": "dft", "energy_above_hull_meV_per_atom": 88, "magnetic_order": "antiferromagnetic"}, "notes_on_the_results": {"notes": ["The plasma frequency is 1.67 eV in the ab plane and 2.97 along c, with a root mean square of 2.19. On their own k-mesh, these sums have 0.65 states per eV and atom at the Fermi level.", "The resistivity times λ is 38.8 × 10⁻¹⁶ Ω m² in the ab plane and 14.9 along c, with a harmonic mean of 25.2."]}, "run_times": {"this_property": ["r²SCAN single point with band energies, 8 runs (18 atoms, 336 k-points, spin-polarised): from 1.8 min (bands at 54 k-points) to 3.4 min (bands at 320 k-points) on 16 vCPUs (AMD EPYC), summing to 21 min.", "BoltzTraP2, band interpolation and Boltzmann transport, 4 runs (18 atoms, 24 bands): from 4 s (54 irreducible k-points) to 11 s (756 irreducible k-points) on 4 vCPUs, summing to 23 s.", "Together these used 5.6 vCPU-hours."]}}